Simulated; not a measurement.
{"formula": "Bi2GeTe4", "space_group": "R-3m", "property": "effective masses", "method": {"name": "r²SCAN+rVV10 without spin–orbit coupling or phonons, as the bare bands' conductivity masses, averaged over each edge's carriers at 300 K", "program": "The DFT code and BoltzTraP2 26.3.1", "known_error": "In our tests on two lead chalcogenides, of whose gaps spin–orbit coupling takes much, masses without it were about four times the measured ones or more."}, "notes": ["A carrier's mass is the harmonic mean over directions.", "The distance to the next band is the least at one k-point, among the states within 0.1 eV of the edge.", "Coordinates of k are in the reciprocal axes of the conventional cell.", "The remaining notes are on the crystal's structure and ground state.", "Without spin–orbit coupling, the gap in r²SCAN+rVV10 of a compound of Pb, Bi or Po can be far wider than the real one, as it is in PbTe and Bi₂Te₃.", "With spin–orbit coupling a gap in r²SCAN+rVV10 is usually too narrow, so it needn't be nearer the real one than the gap without."], "caution": "Some of these results are doubtful; see the notes after them.", "structure": {"cell": {"a": 4.335, "c": 41.924}, "sites": [["Bi", "6c", 0, 0, 0.4225], ["Ge", "3a", 0, 0, 0], ["Te", "6c", 0, 0, 0.1308], ["Te", "6c", 0, 0, 0.294]], "relaxed_in": "r²SCAN+rVV10", "starting_structure": "a calculated one from the Materials Project"}, "values": {"electron_mass_mₑ": 0.18, "electron_masses_by_direction_mₑ": {"in the ab plane": 0.13, "along c": 0.48}, "electron_density_of_states_mass_mₑ": 0.7, "effective_density_of_conduction_states_at_300_K_per_cm3": 1.5e+19, "conduction_bottom_at": "near k = (0, 0.07, 0.37)", "distance_to_the_next_conduction_band_eV": 0.02, "hole_mass_mₑ": 0.25, "hole_masses_by_direction_mₑ": {"in the ab plane": 0.18, "along c": 1.1}, "hole_density_of_states_mass_mₑ": 0.34, "effective_density_of_valence_states_at_300_K_per_cm3": 5e+18, "valence_top_at": "zone-boundary point k = (0, 0, 1.5)", "distance_to_the_next_valence_band_eV": 0.38}, "ground_state": {"method": "r²SCAN+rVV10", "program": "dft", "energy_above_hull_meV_per_atom": 22, "magnetic_order": "none"}, "notes_on_the_results": {"notes": ["Spin–orbit coupling, which is left out, takes much of HSE06's gap, so the real masses may be far from these, and even several times lighter.", "With spin–orbit coupling HSE06 leaves little or no gap, so the real crystal may be a semimetal without these band edges."]}, "run_times": {"this_property": ["r²SCAN+rVV10 single point with band energies (7 atoms, 98 k-points, bands at 30 k-points): 18 s on 4 vCPUs (Intel Xeon).", "r²SCAN+rVV10 single point with band energies, 5 runs (7 atoms, 98 k-points): from 9 s (bands at 247 k-points) to 35 s (bands at 320 k-points) on 16 vCPUs, summing to 91 s.", "BoltzTraP2, band interpolation and Boltzmann transport (7 atoms, 5 bands, 698 irreducible k-points): 21 s on 4 vCPUs (AMD EPYC).", "Together these used 27 vCPU-minutes."]}}